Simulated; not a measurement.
{"formula": "Ba2(CN2)Cl2", "space_group": "C2/m", "property": "lattice thermal conductivity", "of": {"temperature_K": 300}, "method": {"name": "the phonons' Boltzmann equation with three-phonon, four-phonon and isotope scattering, and wave-like tunnelling between branches, on forces from r²SCAN+rVV10", "program": "The DFT code, and phono3py 4.13, with our own scripts for the force constants, the four-phonon rates and the isotopes' scattering", "known_error": "In our test of r²SCAN near 300 K on 44 crystals that are bonded in three dimensions, it lay typically 13% above single crystals' measured values and 50% above polycrystals', and one in ten was off by a factor of 2. Our first tests had four-phonon rates from the quartic constants alone. With this record's method, on r²SCAN's or r²SCAN+rVV10's forces from the DFT code, 68 crystals' conductivities near 300 K lay a median of 12% above their measured values, and missed them by a factor of 1.3 on average. Most of those have no molecular ion."}, "notes": ["The crystal is taken as perfectly ordered, and any mixing of its elements on one kind of site, as in a solid solution, would usually lower the conductivity, and greatly if their masses differ widely.", "The conductivity is a mean over directions, for the perfect lattice as it is at 0 K, whether or not that survives to this temperature.", "The force constants were fitted to the forces in 206 randomly displaced supercells, with Born charges found by perturbation theory with r²SCAN.", "The strongest bonds set the cubic forces' share, which says little of a loosely held atom.", "The carriers' medians are weighted by the heat that each mode carries, and that of the free path needn't be the product of the other two. These medians follow whichever modes still carry the heat, so more scattering can raise them.", "Branches are counted from the lowest at each wavevector.", "The phonons' mesh has 1,638 wavevectors, and a listed mode's share of the heat is that of all its equivalent wavevectors together. The modes nearest Γ also stand for the longer waves that the mesh misses, so their shares, and those of the lowest frequencies, depend on the mesh.", "Tunnelling between branches is in the conductivity, and is left out of the shares of the heat and of the medians.", "Wavevectors q are in the reciprocal axes of the conventional cell.", "The remaining notes are on the crystal's structure and ground state.", "The gap in r²SCAN+rVV10 is typically 20 to 30% too narrow, by our tests."], "values": {"conductivity_W_per_m_K": 3.7, "conductivity_by_axis_W_per_m_K": {"a": 3.9, "b": 3.8, "c": 3.3}, "principal_conductivities_W_per_m_K": [3.2, 3.8, 4.0], "isotopically_pure_conductivity_W_per_m_K": 3.7, "conductivity_in_100_nm_grains_W_per_m_K": 2.6, "conductivity_by_axis_within_one_100_nm_grain_W_per_m_K": {"a": 2.7, "b": 2.7, "c": 2.3}, "frequency_below_which_heat_is_carried_in_100_nm_grains_cm-1": {"50%": 52, "90%": 112}, "percent_of_heat_by_the_lowest_three_branches_in_100_nm_grains": 69, "lattice_thermal_diffusivity_mm2_per_s": 2.6, "isochoric_heat_capacity_MJ_per_m3_K": 1.39, "heat_carriers": {"median_free_path_nm": 28, "median_speed_km_per_s": 1.9, "median_lifetime_ps": 14, "percent_of_heat_capacity_that_carries_half_the_heat": 2.2}, "frequency_below_which_heat_is_carried_cm-1": {"50%": 44, "90%": 100}, "percent_of_heat_by_frequency_cm-1": {"0 to 20": 15, "20 to 40": 30, "40 to 60": 25, "60 to 80": 13, "80 to 100": 7, "100 to 120": 4, "120 to 140": 1, "over 140": 5}, "percent_of_heat_by_branch": {"1": 24, "2": 26, "3": 27, "4": 7, "5": 6, "6": 4, "7 to 21": 6}, "modes_that_carry_the_most_heat": [{"branch": 3, "at": "q = (1/7, 1/13, 0)", "equivalent_wavevectors": 4, "frequency_cm-1": 28, "speed_km_per_s": 3.8, "lifetime_ps": 37, "percent_of_heat": 1.5}, {"branch": 3, "at": "q = (1/7, 0, −1/9)", "equivalent_wavevectors": 2, "frequency_cm-1": 29, "speed_km_per_s": 4.5, "lifetime_ps": 51, "percent_of_heat": 1.5}, {"branch": 3, "at": "q = (0, 1/13, 0)", "equivalent_wavevectors": 2, "frequency_cm-1": 22, "speed_km_per_s": 3.8, "lifetime_ps": 56, "percent_of_heat": 1.4}, {"branch": 3, "at": "q = (0, 1/13, 1/9)", "equivalent_wavevectors": 4, "frequency_cm-1": 28, "speed_km_per_s": 3.7, "lifetime_ps": 36, "percent_of_heat": 1.4}, {"branch": 2, "at": "q = (0, 0, 1/9)", "equivalent_wavevectors": 2, "frequency_cm-1": 11, "speed_km_per_s": 2.3, "lifetime_ps": 180, "percent_of_heat": 1.4}, {"branch": 3, "at": "q = (1/7, 0, 0)", "equivalent_wavevectors": 2, "frequency_cm-1": 22, "speed_km_per_s": 4.6, "lifetime_ps": 43, "percent_of_heat": 1.3}, {"branch": 1, "at": "q = (0, 0, 1/9)", "equivalent_wavevectors": 2, "frequency_cm-1": 9, "speed_km_per_s": 1.8, "lifetime_ps": 270, "percent_of_heat": 1.2}, {"branch": 3, "at": "q = (0, 0, 1/9)", "equivalent_wavevectors": 2, "frequency_cm-1": 17, "speed_km_per_s": 3.5, "lifetime_ps": 61, "percent_of_heat": 1.1}], "heat_capacity_weighted_anharmonic_linewidth_percent_of_frequency": 2.1, "cubic_forces_at_classical_thermal_displacements_percent_of_harmonic": 17, "four_phonon_percent_of_heat_carrying_phonons_scattering": 10, "tunnelling_percent_of_conductivity": 3}, "structure": {"cell": {"a": 10.008, "b": 4.559, "c": 7.557, "beta": 97.31}, "sites": [["Ba", "4i", 0.3224, 0, 0.229], ["C", "2a", 0, 0, 0], ["N", "4i", 0.1119, 0, 0.9485], ["Cl", "4i", 0.3662, 0, 0.6519]], "relaxed_in": "r²SCAN+rVV10", "starting_structure": "a calculated one, made by putting other elements into a structure from the Materials Project or the Crystallography Open Database and relaxing it with the learned potential PET-OMat"}, "ground_state": {"method": "r²SCAN+rVV10", "program": "dft", "energy_above_hull_meV_per_atom": 0, "magnetic_order": "none"}, "notes_on_the_results": {"notes": ["The isotopes' scattering is by Tamura's formula, with each atom's density of modes from our own sum over 47,619 wavevectors, in place of phono3py's widths.", "The four-phonon rates are our own sum of the golden rule. Beside the quartic constants, their amplitude has the cubic ones in second order, which cancel much of the quartic term where stiff bonds swing.", "Resonances, which the three-phonon rates already count, are subtracted from the four-phonon ones, and a rate that then falls below zero is set to zero.", "The direction of the lowest principal value lies 14° from the normal to a and b.", "The conductivity would be 11% higher without four-phonon scattering, and 2% lower in the relaxation-time approximation.", "Our own correction for the longest sound waves, which phono3py's mesh samples poorly, gives 9% of the conductivity.", "The grains' walls are taken to scatter every phonon. The conductivity in grains includes 0.12 W/(m K) of tunnelling, which was calculated again with the walls' scattering added to the modes' widths. The values by axis within one grain include tunnelling.", "Tunnelling isn't calculated again for the mean values without four-phonon scattering and with one isotope of each element, but is held at 0.12 W/(m K).", "By the fitted force constants, the lowest optical mode at Γ is 67 cm⁻¹, moving the atoms mostly along a, with 87% of its kinetic energy on Ba and 12% on Cl; and the lowest mode of the waves that double the cell, at q = (0, 0, 1/2), is 28 cm⁻¹, moving the atoms mostly along b, with 76% of its kinetic energy on Ba and 13% on Cl. Under 40 cm⁻¹ the fit can be off by tens of cm⁻¹, and can hide a weak instability. A mode can be low because its atoms are heavy, so these shares needn't show which atom is held most loosely.", "A separate calculation of its harmonic spectrum, by frozen waves, found no imaginary mode at its own wavevectors."]}, "run_times": {"this_property": ["Drawing of randomly displaced supercells: 2 s on 4 vCPUs (Intel Xeon).", "r²SCAN+rVV10 single point, 166 runs: from 11 s (21 atoms, 6 k-points) to 39 s (28 atoms, 2×2×2 k-mesh) on 4 vCPUs (Intel Xeon), summing to 54 min.", "r²SCAN+rVV10 single point, 44 runs (35 atoms): from 3 s to 13 s (both of those: 6 k-points) on 16 vCPUs, summing to 5.8 min.", "r²SCAN DFPT permittivity and Born charges with their ground state (7 atoms, 60 k-points, further k-points of its own for the field's response): 9 s on 16 vCPUs (Intel Xeon).", "phono3py and our own script, phonon Boltzmann transport with three-phonon scattering and randomly sampled four-phonon processes, after a fit of force constants to given forces (7 atoms, 1,638 three-phonon q-points): 21 min on 16 vCPUs (AMD EPYC).", "Together these used 11 vCPU-hours."]}}